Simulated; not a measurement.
{"formula": "RbCuCl3", "space_group": "C2/c", "property": "refractive index and optical absorption", "method": {"name": "r²SCAN by independent particles, moved to HSE06's gap, without excitons, local fields, phonons or spin–orbit coupling", "program": "dft", "known_error": "We have no test on magnets, and in our tests on 54 other crystals with direct gaps over 1.2 eV, it missed the refractive index measured below the gap by 3% on average."}, "notes": ["The onsets share the error of HSE06's gap. In our tests on 44 magnetic insulators of 3d metals, HSE06 missed the measured gap, mostly an edge of absorption, by 0.7 eV on average, and was usually too wide.", "The remaining notes are on the crystal's structure and ground state.", "A measured crystal that otherwise matches it is reported with a distortion to a lower symmetry, which the calculated one lacks.", "A real form can lie above another if it is made at high pressure or temperature. DFT can also misrank two forms, as r²SCAN puts rutile above anatase, and hcp Co above bcc.", "r²SCAN can choose the wrong magnetic order, or give one to a crystal that really has none."], "caution": "Some of these results are doubtful; see the notes after them.", "structure": {"cell": {"a": 12.109, "b": 6.925, "c": 12.366, "beta": 91.57}, "sites": [["Rb", "8f", 0.1667, 0.4758, 0.3729], ["Cu", "4a", 0, 0, 0], ["Cu", "4e", 0, 0.9505, 0.25], ["Cl", "8f", 0.0729, 0.1923, 0.1403], ["Cl", "8f", 0.0844, 0.2793, 0.6474], ["Cl", "8f", 0.1621, 0.0207, 0.9111]], "relaxed_in": "r²SCAN", "starting_structure": "a measured one from the Crystallography Open Database"}, "values": {"refractive_index_at_long_wavelengths": 1.78, "electronic_permittivity": 3.17, "refractive_index_at_589_nm": 1.85, "refractive_index_at_589_nm_by_polarisation": {"at 44° from a": 1.76, "at 8° from b": 1.85, "at 43° from c": 1.94}, "birefringence_at_long_wavelengths": 0.133, "birefringence_at_589_nm": 0.185, "abbe_number": 9.6, "onset_of_direct_absorption_at_1_per_μm_eV": 2.82, "onset_above_band_gap_eV": 0.05, "onset_of_direct_absorption_at_10_per_μm_eV": 3.09, "direct_absorption_at_589_nm_per_μm": 0, "efficiency_of_an_ideal_solar_cell_0.5_μm_thick_by_direct_absorption_percent": 6.7}, "ground_state": {"method": "r²SCAN", "program": "dft", "energy_above_hull_meV_per_atom": 9, "magnetic_order": "antiferromagnetic"}, "notes_on_the_results": {"notes": ["Every transition is moved up by 1.75 eV, which makes the least direct gap 2.80 eV, as in HSE06. The band gap in HSE06 is 2.76 eV, and without phonons nothing is absorbed between the two.", "The transition across r²SCAN's least direct gap is forbidden or nearly so: its Kane energy 2|p|²/m is under 0.01 eV. No transition at that point up to 3.0 eV higher has a mean Kane energy of 1 eV.", "The polarisations' onsets lie close together: their spread, from where one reaches 1 per μm to where all do, is 0.06 eV.", "Up to 10 eV, the mean ε₂, smoothed by 0.1 eV, has peaks of 1.4 at 3.2 eV, 1.8 at 3.9 eV, 1.4 at 5.1 eV and 1.5 at 6.0 eV.", "Sunlight (AM1.5G) offers 3.4 mA/cm² above the band gap of 2.76 eV, of which a film 500 nm thick on a mirror, with no reflection at its front, absorbs 2.9. With only the radiative loss of a perfect absorber with that gap, a film's efficiency would be 6.7%. That is as uncertain as the absorption near the edge.", "The shift exceeds the gap that it corrects, so the strength of the absorption near the edge is uncertain. Where that absorption is strong, the index is uncertain too, even at long wavelengths. In a magnet one shift for all transitions is crude, and those within an ion's own shell, which colour many such crystals, are missing. Its magnetic order, with its orbitals, has less symmetry than the given structure, and so adds to any difference between polarisations. Domains, or warmth, would average that part out.", "The remaining notes are on the crystal's structure and ground state.", "The crystal's relaxation began in space group C2 with 20 atoms in the primitive cell, and ended within 0.03 Å of the higher symmetry of space group C2/c.", "The crystal lies 9 meV per atom above another structure of this formula, one from the Materials Project in space group I4/mcm.", "Without a U, the gap in r²SCAN of a compound with moments on an open d shell can be several times too narrow."]}, "run_times": {"this_property": ["HSE06 single point with band energies (40 atoms, 6 k-points, bands at 8 k-points, spin-polarised): 2.9 min on 32 vCPUs (AMD EPYC).", "r²SCAN single point with independent-particle optics (40 atoms, 54 k-points, 382 bands, k·p interpolation between the k-points, spin-polarised): 7.3 min on 16 vCPUs (AMD EPYC).", "r²SCAN single point with independent-particle optics (40 atoms, 54 k-points, 1 k-point for the optics, 60 empty bands, spin-polarised): 2.9 min on 16 vCPUs (AMD EPYC).", "Together these used 4.3 vCPU-hours."]}}